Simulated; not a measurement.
{"formula": "Zr8Al", "space_group": "I4/mmm", "property": "plasma frequency and Fermi velocity", "method": {"name": "r²SCAN", "program": "The DFT code and BoltzTraP2 26.3.1", "known_error": "In our tests on 28 metals, its plasma frequencies missed the measured ones by 13% in the median and were mostly too high, most of all in the magnets Fe and FeSn, at 1.7 and 2.6 times the measured."}, "notes": ["BoltzTraP2 interpolated the bands from 692 irreducible k-points. The sums over the Fermi surface are at 300 K, without spin–orbit coupling. The plasma frequency is Drude's, unscreened. All electrons are taken to have one mean free path λ, which isn't calculated. Correlations that make electrons heavier are left out."], "structure": {"cell": {"a": 9.642, "c": 4.327}, "sites": [["Zr", "8h", 0.3383, 0.3383, 0], ["Zr", "8i", 0.3308, 0, 0], ["Al", "2a", 0, 0, 0]], "relaxed_in": "r²SCAN", "starting_structure": "a calculated one from the Alexandria database"}, "values": {"plasma_frequency_eV": 3.02, "rms_fermi_velocity_1e5_m_per_s": 2.93, "resistivity_times_mean_free_path_1e-16_ohm_m2": 16.8, "lowest_plasma_frequency_eV": 2.94, "highest_plasma_frequency_eV": 3.07, "resistivity_times_mean_free_path_along_best_axis_1e-16_ohm_m2": 16.8, "resistivity_times_mean_free_path_along_worst_axis_1e-16_ohm_m2": 16.9}, "ground_state": {"method": "r²SCAN", "program": "dft", "energy_above_hull_meV_per_atom": 47, "magnetic_order": "none"}, "notes_on_the_results": {"notes": ["The plasma frequency is 3.07 eV in the ab plane and 2.94 along c, with a root mean square of 3.02. On their own k-mesh, these sums have 0.91 states per eV and atom at the Fermi level.", "The resistivity times λ is 16.9 × 10⁻¹⁶ Ω m² in the ab plane and 16.8 along c, with a harmonic mean of 16.8."]}, "run_times": {"this_property": ["r²SCAN single point with band energies (9 atoms, 320 k-points, bands at 48 k-points): 13 s on 4 vCPUs (AMD EPYC).", "r²SCAN single point with band energies, 6 runs (9 atoms, 320 k-points): from 8 s (bands at 110 k-points) to 18 s (bands at 692 k-points) on 16 vCPUs (AMD EPYC), summing to 76 s.", "BoltzTraP2, band interpolation and Boltzmann transport, 4 runs (9 atoms): from 3 s (9 bands, 48 irreducible k-points) to 8 s (10 bands, 692 irreducible k-points) on 4 vCPUs (AMD EPYC), summing to 19 s.", "Together these used 22 vCPU-minutes."]}}